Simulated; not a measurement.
{"material": "Ag", "structure_type": "fcc", "space_group": "Fm-3m (225)", "method": "Plane-wave PAW DFT, on a perfect, fully ordered crystal. r²SCAN, PBEsol and RPBE each relaxed it at 0 K within its space group, and searched its primitive cell for a lower electronic or magnetic state. Each keeps its own lattice. The main method is r²SCAN, whose lattice and moments any further method takes, with no such search. Spin–orbit coupling is left out unless it's named. The linearised Boltzmann equation was solved with harmonic phonons and their couplings from density-functional perturbation theory. It leaves out thermal expansion, anharmonicity, defects, and scattering by other electrons or by spins. A mean resistivity is that of the mean conductivity. A mean free path is the Fermi surface's ρλ over the resistivity, unless it's weighted by the current.", "lab_check": "This method passed its lab check on elemental metals. At room temperature the main method differed from the measured phonon-limited resistivities of 7 nonmagnetic cubic metals by 8% on average (6 too low), and gave no value for one hexagonal one. In the one magnet, whose scattering by spins it leaves out, it was 55% too low. It differed from less certain values for Ru by 13% on average (all too low).", "conventional_cell_by_method": {"r²SCAN": {"a_A": 4.105}, "PBEsol": {"a_A": 4.0536}, "RPBE": {"a_A": 4.2114}}, "primitive_cell_in_r²SCAN": {"vectors_A": [[0.0, 2.0525, 2.0525], [2.0525, 0.0, 2.0525], [2.0525, 2.0525, 0.0]], "fractional_sites": [["Ag", 0.0, 0.0, 0.0]]}, "by_method": {"r²SCAN": {"resistivity_uohm_cm": {"295 K": 1.73, "373 K": 2.21, "673 K": 4.02}, "at_295_K": {"mean_free_path_nm": 49.2, "current_weighted_mean_free_path_nm": 50.7}, "on_the_0_K_Fermi_surface": {"electron_phonon_coupling": 0.14, "transport_coupling": 0.131, "log_mean_phonon_meV": 12.1, "squared_plasma_energy_eV2": 87.0}}, "PBEsol": {"resistivity_uohm_cm": {"295 K": 1.6, "373 K": 2.04, "673 K": 3.72}, "at_295_K": {"mean_free_path_nm": 52.4, "current_weighted_mean_free_path_nm": 53.9}, "on_the_0_K_Fermi_surface": {"electron_phonon_coupling": 0.122, "transport_coupling": 0.118, "log_mean_phonon_meV": 12.8, "squared_plasma_energy_eV2": 84.6}}, "RPBE": {"resistivity_uohm_cm": {"295 K": 2.15, "373 K": 2.74, "673 K": 4.97}, "at_295_K": {"mean_free_path_nm": 41.4, "current_weighted_mean_free_path_nm": 42.6}, "on_the_0_K_Fermi_surface": {"electron_phonon_coupling": 0.16, "transport_coupling": 0.144, "log_mean_phonon_meV": 11.1, "squared_plasma_energy_eV2": 77.8}}, "r²SCAN with spin–orbit coupling": {"resistivity_uohm_cm": {"295 K": 1.75, "373 K": 2.24, "673 K": 4.08}, "at_295_K": {"mean_free_path_nm": 48.6, "current_weighted_mean_free_path_nm": 50.0}, "on_the_0_K_Fermi_surface": {"electron_phonon_coupling": 0.141, "transport_coupling": 0.132, "log_mean_phonon_meV": 12.1, "squared_plasma_energy_eV2": 86.6}}}, "mean_resistivity_at_295_K": {"range_across_methods_as_percent_of_their_mean": 31.0, "over_copper's_in_the_same_functional": {"r²SCAN": 1.04, "PBEsol": 0.984, "RPBE": 1.15, "r²SCAN with spin–orbit coupling": 1.06}}, "convergence_in_r²SCAN_at_295_K": {"meshes": {"electrons": [24, 24, 24], "phonons": [6, 6, 6], "scattering": [24, 24, 24]}, "compared_with": {"electrons": [36, 36, 36], "phonons": [9, 9, 9], "scattering": [34, 34, 34]}, "largest_change_of_the_resistivity_along_an_axis_percent": 0.3}, "run_times": ["r²SCAN relaxation of the crystal, with a search for lower electronic states, in the DFT code (1 atoms): 15 s on 16 vCPUs (AMD EPYC).", "PBEsol relaxation of the crystal, with a search for lower electronic states, in the DFT code (1 atoms): 13 s on 32 vCPUs (AMD EPYC).", "RPBE relaxation of the crystal, with a search for lower electronic states, in the DFT code (1 atoms): 10 s on 32 vCPUs (AMD EPYC).", "r²SCAN phonons and phonon-limited resistivity, in the DFT code, 3 runs (1 atoms): 74 to 372 s each on 32 vCPUs (AMD EPYC).", "PBEsol phonons and phonon-limited resistivity, in the DFT code, 2 runs (1 atoms): 54 to 63 s each on 32 vCPUs (AMD EPYC).", "RPBE phonons and phonon-limited resistivity, in the DFT code, 2 runs (1 atoms): 63 to 76 s each on 32 vCPUs (AMD EPYC).", "r²SCAN with spin–orbit coupling phonons and phonon-limited resistivity, in the DFT code, 2 runs (1 atoms): 181 to 198 s each on 32 vCPUs (AMD EPYC)."]}